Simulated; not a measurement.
{"formula": "BaSnAsO", "space_group": "P6_3mc", "property": "Bader charges", "method": {"name": "r²SCAN+rVV10, with Bader's analysis of the density", "program": "our DFT code", "known_error": "In our tests on over 100 crystals, our DFT code's and VASP's mean charges of an element differed by 0.01 e in the median, and by about 0.3 e at most, in perchlorates, where our DFT code's match a calculation with all the electrons."}, "notes": ["A Bader charge is not an oxidation state: in a salt it's usually smaller, and in an alloy it also counts how the atoms share the space.", "Our own script averages the atoms' charges, and gives any maximum of the density on a bond between two like atoms of a non-metal or metalloid to those atoms.", "Electrons between the atoms, as in an electride, count as an atom's unless the density has a maximum there.", "The values leave out spin–orbit coupling."], "structure": {"cell": {"a": 4.556, "c": 11.643}, "sites": [["Ba", "2b", "1/3", "2/3", 0], ["Sn", "2a", 0, 0, 0.2345], ["As", "2b", "1/3", "2/3", 0.2922], ["O", "2a", 0, 0, 0.0607]], "relaxed_in": "r²SCAN+rVV10", "starting_structure": "a calculated one from the Alexandria database"}, "values": {"mean_charges_e": {"Ba": 1.49, "Sn": 0.89, "As": -1.02, "O": -1.36}, "mean_basin_volumes_Å3": {"Ba": 27.6, "Sn": 24.9, "As": 33.3, "O": 18.8}}, "ground_state": {"method": "r²SCAN+rVV10", "program": "our DFT code", "energy_above_hull_meV_per_atom": 104, "magnetic_order": "none"}, "run_times": {"this_property": ["Our DFT code, r²SCAN+rVV10 single point with Bader charges (8 atoms, 605 k-points): 27 s on 4 vCPUs (AMD EPYC)."]}}